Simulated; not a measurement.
{"formula": "AgVP2O7", "space_group": "P2_1/c", "property": "band gap and magnetic moments under pressure", "method": {"name": "r²SCAN+U (U = 1 eV on V), from cells of slightly less and more volume with the shape and atoms relaxed, at 0 K", "program": "dft", "known_error": "In our tests of r²SCAN on nine mostly stiff crystals without moments, the gap's dE/d ln V was on average 1.0 eV from the measured one and its dE/dP 7 meV per GPa, though a soft crystal's error per GPa can be many times that, and those tests say nothing of a magnet's slopes."}, "notes": ["The remaining notes are on the crystal's structure and ground state.", "In our tests on oxides, the gap in r²SCAN with a U missed measured ones by 0.5 eV on average, and was about as often too wide as too narrow.", "r²SCAN+U can choose the wrong magnetic order, or give one to a crystal that really has none."], "caution": "Some of these results are doubtful; see the notes after them.", "values": {"gap_slope_with_pressure_meV_per_GPa": -10.5, "gap_slope_with_log_volume_eV": 0.96, "least_direct_gap_slope_with_log_volume_eV": 0.96, "log_moment_slope_with_log_volume": 0.1, "hydrostatic_bulk_modulus_GPa": 91.5}, "structure": {"cell": {"a": 7.354, "b": 8.051, "c": 9.603, "beta": 111.98}, "sites": [["Ag", "4e", 0.203, 0.0281, 0.1855], ["V", "4e", 0.2386, 0.0071, 0.7491], ["P", "4e", 0.1747, 0.7077, 0.953], ["P", "4e", 0.4245, 0.2455, 0.0431], ["O", "4e", 0.0346, 0.586, 0.8441], ["O", "4e", 0.1396, 0.6121, 0.4003], ["O", "4e", 0.1873, 0.693, 0.1141], ["O", "4e", 0.318, 0.2047, 0.8778], ["O", "4e", 0.3087, 0.1366, 0.5974], ["O", "4e", 0.3807, 0.6543, 0.9443], ["O", "4e", 0.4913, 0.0898, 0.1416]], "relaxed_in": "r²SCAN+U (U = 1 eV on V)", "starting_structure": "a calculated one from the Materials Project"}, "ground_state": {"method": "r²SCAN+U", "program": "dft", "energy_above_hull_meV_per_atom": 0, "band_gap_eV": 1.63, "magnetic_order": "ferromagnetic"}, "notes_on_the_results": {"notes": ["With 2% less and more volume (steps of 0.02 in ln V), and the shape and atoms relaxed, in the same magnetic order, the pressure changes by +1.92 and −1.74 GPa, which is a bulk modulus of 91.5 GPa. Each 1% of volume changes a by 0.18%, b by 0.61% and c by 0.14%, and the angles too.", "The r²SCAN+U gap changes by −21 meV when squeezed and by +17 meV when stretched, so dE/d ln V is 0.96 eV and dE/dP is −10.5 meV per GPa.", "The gap stays direct, so the least direct gap has nearly the same slope.", "The integral of the spin density's size, which is 0.19 μB per atom, changes by −0.20% when squeezed and by +0.21% when stretched, so d ln m/d ln V is 0.10. The net moment doesn't change.", "A slope of under 1 eV in the volume is within the method's error, so even its sign is unsure."]}, "run_times": {"this_property": ["r²SCAN+U relaxation in a fixed cell, 7 runs (44 atoms, 72 k-points, spin-polarised): from 2.0 min (4 steps) to 3.6 min (7 steps) on 16 vCPUs (AMD EPYC), summing to 20 min.", "r²SCAN+U single point with band energies, 3 runs (44 atoms, 72 k-points, bands at 52 k-points, spin-polarised): 79 to 95 s each on 16 vCPUs (AMD EPYC), summing to 4.2 min.", "Together these used 6.5 vCPU-hours."]}}